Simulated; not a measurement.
{"formula": "La2WO6", "space_group": "Pmn2_1", "property": "spin–orbit splittings at the band edges", "method": {"name": "r²SCAN with spin–orbit coupling", "program": "dft", "known_error": "In our tests on 11 semiconductors with no atom heavier than tellurium, r²SCAN's split-off energies were typically 5% under the measured ones (in Carrier and Wei, arXiv:cond-mat/0403409), while its gaps are usually too narrow, and its spin splittings have had only one test against measurement (Sakano et al., arXiv:1205.3005)."}, "notes": ["The bands, and so the gap, were made self-consistent with spin–orbit coupling, with no atom moved.", "The remaining notes are on the crystal's structure and ground state.", "A real form can lie above another if it is made at high pressure or temperature. DFT can also misrank two forms, as r²SCAN puts rutile above anatase, and hcp Co above bcc.", "In a wide-gap oxide of Ti, V, Nb, Ta, Mo or W, the gap in r²SCAN is typically 0 to 15% below the measured edge of absorption, by our tests."], "values": {"r²SCAN_gap_without_the_coupling_eV": 3.31, "r²SCAN_gap_with_the_coupling_eV": 3.27, "valence_top_at": "Γ", "conduction_bottom_at": "Γ", "valence_spin_splitting_meV": 0, "valence_spin_splitting_coefficient_α_eV_Å": "under 0.05", "conduction_spin_splitting_meV": 0, "conduction_spin_splitting_coefficient_α_eV_Å": 0.08}, "structure": {"cell": {"a": 16.578, "b": 8.89, "c": 5.529}, "sites": [["La", "2a", 0, 0.0371, 0], ["La", "2a", 0, 0.7106, 0.4158], ["La", "4b", 0.1598, 0.0059, 0.5065], ["La", "4b", 0.1811, 0.3411, 0.0371], ["W", "2a", 0, 0.2492, 0.5205], ["W", "4b", 0.1682, 0.7299, 0.989], ["O", "2a", 0, 0.0077, 0.5414], ["O", "2a", 0, 0.4482, 0.5373], ["O", "4b", 0.0794, 0.2117, 0.2743], ["O", "4b", 0.0837, 0.2139, 0.7565], ["O", "4b", 0.0957, 0.874, 0.17], ["O", "4b", 0.0996, 0.7709, 0.7283], ["O", "4b", 0.1108, 0.5828, 0.1494], ["O", "4b", 0.2296, 0.572, 0.8593], ["O", "4b", 0.2416, 0.798, 0.231], ["O", "4b", 0.2449, 0.8608, 0.7701]], "relaxed_in": "r²SCAN", "starting_structure": "a measured one from the Crystallography Open Database"}, "ground_state": {"method": "r²SCAN", "program": "dft", "energy_above_hull_meV_per_atom": 7, "magnetic_order": "none"}, "notes_on_the_results": {"notes": ["Without the coupling, neither edge is a threefold level that lies clear of the other bands, so no split-off energy is given.", "Spins at the valence edge: the band's two branches lie within 1 meV of each other. Near Γ they have no splitting that is linear in k, or one with a coefficient under 0.05 eV Å. The fit gives about 0.048, which is too small to be resolved here.", "Spins at the conduction edge: the band's two branches lie within 1 meV of each other. Near Γ they part by 2αk, with a linear coefficient α of 0.08 eV Å along [1 0 0] and next to nothing across it. The spins keep mostly to one axis, along [0 1 0]. Their component along it makes up 100% of their squared length, with each direction of k weighted by its splitting squared. Rashba's pattern makes up 52% of the spins' squared length, with the same weights.", "The remaining notes are on the crystal's structure and ground state.", "The crystal lies 7 meV per atom above another structure of this formula, one from the Materials Project in space group P2_12_12_1."]}, "run_times": {"this_property": ["r²SCAN+SOC single point with band energies (54 atoms, 12 k-points, with a search for the band edges over many further k-points): 8.4 min on 16 vCPUs (AMD EPYC)."]}}